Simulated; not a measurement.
{"material": "amorphous Ba₂Sc₂O₅ on SiGe₃", "family": "amorphous insulators on silicon, germanium and other cubic channels", "design": {"channel": "SiGe3", "host": "Sc", "guest": "Ba", "share": 0.5, "nitrogen": 0}, "what": "one cell of amorphous Ba₂Sc₂O₅", "formula": "Ba22Sc22O55", "method": "Quenched from the melt with the learned potential PET-MAD, which also gave the vibrations, and relaxed with its cell in r²SCAN (our DFT code). The gap with vibrations is from one snapshot, so its difference from the gap at rest is noisy. A gap is at Γ. It passes over one filled level for every 20 anions, and up to as many empty ones that are spread over fewer than ten atoms. Our DFT code is version 0.2.0, and VASP is version 6.6.1, in our patched build r10. PET-MAD gives forces in two ways, as the gradient of its energy and by a quicker direct prediction, which needn't agree with it. This cell was quenched with the gradient, and the glasses in the method's own check against measurements with the direct forces. The optical permittivity is from r²SCAN in VASP.", "check_against_measurements": {"summary": "This method failed its check, against internal photoemission from one group on 12 channels and photoemission from seven groups on silicon. Between channels, a change in the insulator's conduction edge over the channel's valence edge was 0.68 eV off (root mean square), where 0.5 was allowed and predicting no change gives 0.70. A change of insulator was 0.69 eV off for electrons, against 0.64, and 0.87 for holes, against 0.92. Without silica, both were about twice as far off as predicting no change. Against internal photoemission, the conduction edges of insulators other than silica lay 0.5 eV too low on silicon, on average, and 0.5 eV too high on germanium. Barriers for holes were 0.7 eV too high on average, and Al₂O₃'s and HfO₂'s on silicon 0.9 to 2.3 eV too high. Nine of the alloy channels weren't compared, SiGe among them. The channel's gap, which the barrier for electrons subtracts, is unchecked, as are the density, the permittivity and the bonds.", "properties": {}}, "caveats": ["By our own rule, a cell is partly crystallised if its cations' strongest Bragg peak is over half a perfect crystal's. Glassy ones have 0.15 to 0.4 of it, and some lie between.", "The hybrid's gaps of these glasses can miss those of real films by about 2 eV either way. Silica's is 9.9 eV against a measured 8.9 (Afanas'ev and Stesmans, 2000)."], "quench_ps": 13.8, "partly_crystallised": false, "density_g_cm3": 4.495, "optical_permittivity_zz": 3.641, "gap_ev": {"r2scan": 3.389, "hse06": 4.303, "dielectric_dependent_pbe0": 5.244, "dielectric_dependent_pbe0_with_vibrations": 5.032}, "cations": {"Ba": {"anions_around": 5.409, "median_bond_angstrom": 2.716}, "Sc": {"anions_around": 4.909, "median_bond_angstrom": 2.046}}, "largest_force_left_ev_angstrom": 0.069, "structure_from_learned_potential": {"lattice_angstrom": [[12.2, 0.0, 0.0], [0.0, 12.2, 0.0], [0.0, 0.0, 12.2]], "sites_fractional": [["O", 0.0081, 0.3016, 0.7154], ["Ba", 0.3173, 0.2243, 0.2855], ["Ba", 0.2045, 0.7791, 0.1776], ["O", 0.912, 0.8746, 0.9617], ["O", 0.3144, 0.85, 0.5598], ["Sc", 0.0881, 0.1744, 0.7773], ["O", 0.4411, 0.8504, 0.903], ["Ba", 0.3408, 0.9626, 0.7564], ["Sc", 0.8433, 0.6113, 0.8722], ["O", 0.4267, 0.1217, 0.8792], ["Ba", 0.8021, 0.0648, 0.6926], ["O", 0.091, 0.1008, 0.3993], ["O", 0.8179, 0.1387, 0.1677], ["O", 0.4464, 0.4321, 0.5569], ["O", 0.9217, 0.5926, 0.732], ["Ba", 0.8074, 0.4097, 0.6707], ["O", 0.4388, 0.6508, 0.6386], ["O", 0.6349, 0.2742, 0.2722], ["Ba", 0.1069, 0.959, 0.5496], ["O", 0.7254, 0.8381, 0.1029], ["Sc", 0.3476, 0.2602, 0.9114], ["Ba", 0.3256, 0.679, 0.9213], ["O", 0.5879, 0.4131, 0.034], ["O", 0.323, 0.3116, 0.0648], ["Sc", 0.6768, 0.8614, 0.255], ["O", 0.6496, 0.9384, 0.6177], ["O", 0.1724, 0.4116, 0.1984], ["O", 0.2001, 0.5205, 0.0085], ["Sc", 0.1399, 0.5015, 0.3375], ["Sc", 0.2505, 0.7661, 0.4323], ["Ba", 0.9205, 0.7602, 0.1548], ["Sc", 0.1466, 0.2874, 0.072], ["O", 0.4236, 0.3533, 0.8044], ["O", 0.4928, 0.5646, 0.867], ["O", 0.5119, 0.58, 0.3993], ["O", 0.1467, 0.6952, 0.5486], ["O", 0.5768, 0.9935, 0.2229], ["Ba", 0.8351, 0.3891, 0.3286], ["O", 0.3656, 0.8023, 0.3154], ["O", 0.6686, 0.7044, 0.5319], ["O", 0.0531, 0.9269, 0.1631], ["Sc", 0.3141, 0.4681, 0.124], ["Ba", 0.9734, 0.0605, 0.0326], ["O", 0.1911, 0.1223, 0.6662], ["Sc", 0.5915, 0.4246, 0.8591], ["Ba", 0.0924, 0.4718, 0.8165], ["Ba", 0.3399, 0.2566, 0.6078], ["O", 0.4382, 0.1677, 0.4593], ["Sc", 0.6586, 0.1316, 0.1886], ["Sc", 0.3754, 0.4747, 0.4168], ["O", 0.2387, 0.3811, 0.4298], ["Ba", 0.6121, 0.2759, 0.485], ["O", 0.0018, 0.3646, 0.044], ["O", 0.0054, 0.4706, 0.4212], ["Sc", 0.1449, 0.0205, 0.2631], ["Sc", 0.421, 0.5077, 0.7233], ["O", 0.7536, 0.4803, 0.8839], ["O", 0.1225, 0.1592, 0.1572], ["O", 0.5952, 0.1591, 0.0464], ["O", 0.3018, 0.0178, 0.2296], ["Sc", 0.741, 0.8552, 0.5148], ["Ba", 0.4677, 0.9654, 0.4185], ["O", 0.9916, 0.0481, 0.7994], ["Sc", 0.7557, 0.8789, 0.9511], ["O", 0.1461, 0.8643, 0.3622], ["Ba", 0.605, 0.6407, 0.0433], ["O", 0.4197, 0.4222, 0.2581], ["Ba", 0.8805, 0.0756, 0.3607], ["Ba", 0.5782, 0.78, 0.7401], ["Sc", 0.2676, 0.7033, 0.6567], ["Ba", 0.003, 0.8302, 0.7866], ["Ba", 0.0563, 0.2811, 0.5092], ["Ba", 0.9433, 0.6575, 0.5159], ["O", 0.2789, 0.6026, 0.3599], ["O", 0.2652, 0.5565, 0.7422], ["O", 0.9592, 0.6069, 0.9897], ["Sc", 0.6781, 0.6266, 0.3561], ["Ba", 0.4385, 0.9838, 0.0707], ["O", 0.7335, 0.7346, 0.8782], ["O", 0.6731, 0.2651, 0.8262], ["Sc", 0.5773, 0.5652, 0.5566], ["O", 0.7155, 0.4915, 0.4695], ["O", 0.6944, 0.0093, 0.8692], ["O", 0.1798, 0.2406, 0.904], ["O", 0.0684, 0.611, 0.2228], ["Ba", 0.7932, 0.3177, 0.0092], ["Sc", 0.5947, 0.1375, 0.8896], ["O", 0.5827, 0.7293, 0.2529], ["O", 0.2105, 0.7995, 0.7756], ["O", 0.6081, 0.4797, 0.6963], ["Sc", 0.0586, 0.5164, 0.0873], ["O", 0.6892, 0.5153, 0.2272], ["O", 0.3884, 0.6219, 0.126], ["Sc", 0.4345, 0.6662, 0.2793], ["Sc", 0.574, 0.4044, 0.1941], ["O", 0.7153, 0.9555, 0.3881], ["O", 0.7927, 0.7442, 0.3364], ["O", 0.8305, 0.2377, 0.4879], ["O", 0.893, 0.8842, 0.5793]]}, "structure_after_r2scan": {"lattice_angstrom": [[12.262, 0.073, 0.019], [0.073, 12.086, -0.23], [0.019, -0.23, 12.195]], "sites_fractional": [["O", 0.0114, 0.3076, 0.7185], ["Ba", 0.3165, 0.2299, 0.2846], ["Ba", 0.2043, 0.7639, 0.1744], ["O", 0.9124, 0.8691, 0.9606], ["O", 0.3047, 0.8479, 0.5621], ["Sc", 0.088, 0.1787, 0.7793], ["O", 0.4324, 0.8554, 0.9057], ["Ba", 0.3301, 0.9627, 0.7584], ["Sc", 0.8436, 0.6121, 0.8758], ["O", 0.4289, 0.1218, 0.8838], ["Ba", 0.7992, 0.0705, 0.6971], ["O", 0.0874, 0.1019, 0.3982], ["O", 0.8226, 0.1313, 0.1775], ["O", 0.4491, 0.4336, 0.5524], ["O", 0.9259, 0.6004, 0.7362], ["Ba", 0.8121, 0.4118, 0.6634], ["O", 0.4394, 0.6534, 0.6429], ["O", 0.6347, 0.2736, 0.2726], ["Ba", 0.1027, 0.9621, 0.5485], ["O", 0.7318, 0.835, 0.1077], ["Sc", 0.3512, 0.2644, 0.9071], ["Ba", 0.3289, 0.6783, 0.9194], ["O", 0.591, 0.4117, 0.0273], ["O", 0.3261, 0.3163, 0.0621], ["Sc", 0.672, 0.862, 0.2558], ["O", 0.6513, 0.9426, 0.6237], ["O", 0.172, 0.411, 0.2001], ["O", 0.1958, 0.5315, 0.0187], ["Sc", 0.1385, 0.5021, 0.3435], ["Sc", 0.2477, 0.7651, 0.4294], ["Ba", 0.9225, 0.764, 0.16], ["Sc", 0.1512, 0.2845, 0.0711], ["O", 0.4286, 0.3511, 0.7979], ["O", 0.4969, 0.5634, 0.8648], ["O", 0.5124, 0.5837, 0.4013], ["O", 0.1497, 0.6818, 0.5384], ["O", 0.574, 0.9931, 0.2145], ["Ba", 0.8331, 0.3793, 0.3248], ["O", 0.3625, 0.7999, 0.3148], ["O", 0.667, 0.7068, 0.5346], ["O", 0.065, 0.9224, 0.1561], ["Sc", 0.3117, 0.4718, 0.1278], ["Ba", 0.9769, 0.0588, 0.036], ["O", 0.1907, 0.1222, 0.6671], ["Sc", 0.5952, 0.4213, 0.8527], ["Ba", 0.0944, 0.4806, 0.8198], ["Ba", 0.3279, 0.2678, 0.6045], ["O", 0.4326, 0.1759, 0.4592], ["Sc", 0.6629, 0.1281, 0.1887], ["Sc", 0.3774, 0.478, 0.4147], ["O", 0.2388, 0.3874, 0.4309], ["Ba", 0.6085, 0.276, 0.4874], ["O", 0.0039, 0.357, 0.048], ["O", 0.0016, 0.4665, 0.4215], ["Sc", 0.1499, 0.0175, 0.2643], ["Sc", 0.4266, 0.5067, 0.7202], ["O", 0.757, 0.4778, 0.8785], ["O", 0.1365, 0.1538, 0.1529], ["O", 0.6072, 0.1662, 0.047], ["O", 0.3087, 0.0203, 0.246], ["Sc", 0.7367, 0.8575, 0.5123], ["Ba", 0.4579, 0.9698, 0.4078], ["O", 0.9921, 0.053, 0.8026], ["Sc", 0.7565, 0.8773, 0.9563], ["O", 0.1439, 0.8648, 0.3609], ["Ba", 0.6088, 0.6361, 0.0441], ["O", 0.4224, 0.4252, 0.2554], ["Ba", 0.878, 0.0662, 0.3686], ["Ba", 0.5788, 0.7893, 0.7432], ["Sc", 0.2664, 0.6979, 0.6531], ["Ba", 0.9993, 0.8303, 0.781], ["Ba", 0.0531, 0.2838, 0.5101], ["Ba", 0.9415, 0.6591, 0.5113], ["O", 0.2805, 0.6007, 0.3493], ["O", 0.2678, 0.5502, 0.7369], ["O", 0.953, 0.6005, 0.9984], ["Sc", 0.6775, 0.6261, 0.3566], ["Ba", 0.4296, 0.995, 0.0688], ["O", 0.7293, 0.7323, 0.8816], ["O", 0.6749, 0.2569, 0.8227], ["Sc", 0.5799, 0.5664, 0.5561], ["O", 0.7163, 0.4934, 0.4669], ["O", 0.6948, 0.0036, 0.872], ["O", 0.1857, 0.243, 0.9015], ["O", 0.0616, 0.6095, 0.2325], ["Ba", 0.7938, 0.3186, 0.0039], ["Sc", 0.5958, 0.1344, 0.891], ["O", 0.5831, 0.7275, 0.2535], ["O", 0.2051, 0.7929, 0.7758], ["O", 0.6105, 0.4744, 0.6906], ["Sc", 0.0538, 0.5125, 0.0947], ["O", 0.6891, 0.5101, 0.2257], ["O", 0.3927, 0.6204, 0.1226], ["Sc", 0.4368, 0.6639, 0.2778], ["Sc", 0.5744, 0.3988, 0.188], ["O", 0.7017, 0.9617, 0.3912], ["O", 0.7882, 0.7497, 0.3431], ["O", 0.8337, 0.2386, 0.4924], ["O", 0.8903, 0.8887, 0.572]]}, "run_times": ["r²SCAN and HSE06 on the channel's crystal in our DFT code (8 atoms): 227 s on 16 vCPUs (AMD EPYC).", "melt and quench of the insulator on the channel with PET-MAD, 10 runs (221 atoms): 769 to 3,725 s each on 16 vCPUs (AMD EPYC).", "r²SCAN relaxation of the stack in our DFT code, 10 runs (221 atoms): 287 to 853 s each on 16 vCPUs (AMD EPYC, Intel Xeon).", "melt, quench and vibrations of the glass with PET-MAD, on its energy's gradient, 6 runs (99 atoms): 3,218 to 3,469 s each on 4 vCPUs (AMD EPYC).", "r²SCAN relaxation of the glass in our DFT code, 6 runs (99 atoms): 123 to 470 s each on 16 vCPUs (AMD EPYC, Intel Xeon).", "levels of the glass in our DFT code, once with HSE06 and twice with dielectric-dependent PBE0, 6 runs (99 atoms): 305 to 366 s each on 16 vCPUs (AMD EPYC)."]}